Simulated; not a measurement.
{"formula": "MgNiCoF6", "space_group": "P-31c", "property": "electronic permittivity and Born charges", "method": {"name": "HSE06 perturbation theory, with the ions held, on the structure from r²SCAN+U (U = 2.4 eV on Ni and 2.3 eV on Co), in its magnetic order", "program": "dft", "known_error": "In our tests of HSE06 on 15 magnetic insulators, beside four in which it gave no value or didn't finish, the electronic permittivity was typically 6% from the measured one, and no crystal's mean error was much over 10%, except in two compounds of Eu, whose values were 20 and 51% too high."}, "notes": ["The indices and the reflectance, at normal incidence, hold well below the gap and above the vibrations, and the polarisability is by Clausius and Mossotti's relation. A single permittivity is a mean over directions, and the single index and the reflectance follow from the mean electronic permittivity. The principal indices are listed lowest first, and the birefringence is their spread.", "Tensors have x along a and y in the plane of a and b, and a Born tensor is that of the atom at its site's listed position, with a row for each direction of the field.", "The structure's stability wasn't tested in HSE06.", "The remaining notes are on the crystal's structure and ground state.", "In our tests on five chlorides and bromides, the gap in r²SCAN with a U was up to 1.5 eV too narrow. We have tested no fluoride, whose gap may be several eV too narrow.", "r²SCAN+U can choose the wrong magnetic order, or give one to a crystal that really has none."], "values": {"electronic_permittivity": 2.29, "refractive_index": 1.51, "principal_refractive_indices": [1.498, 1.522, 1.522], "birefringence": 0.024, "reflectance_below_the_gap": 0.042, "electronic_polarisability_Å3_per_formula_unit": 7.1, "electronic_permittivity_tensor": [[2.32, 0, 0], [0, 2.32, 0], [0, 0, 2.24]], "born_charges_e": [{"site": "Mg", "mean": 2.08, "tensor": [[2.17, 0, 0], [0, 2.17, 0], [0, 0, 1.89]]}, {"site": "Ni", "mean": 2.21, "tensor": [[2.2, -0.12, 0], [0.12, 2.2, 0], [0, 0, 2.23]]}, {"site": "Co", "mean": 2.18, "tensor": [[2.23, 0, 0], [0, 2.23, 0], [0, 0, 2.07]]}, {"site": "F", "mean": -1.08, "tensor": [[-1.15, 0.1, 0.27], [0.08, -1.05, -0.29], [0.28, -0.3, -1.03]]}]}, "structure": {"cell": {"a": 5.116, "c": 8.71}, "sites": [["Mg", "2c", "1/3", "2/3", 0.25], ["Ni", "2b", 0, 0, 0], ["Co", "2d", "2/3", "1/3", 0.25], ["F", "12i", 0.0091, 0.3363, 0.1285]], "relaxed_in": "r²SCAN+U (U = 2.4 eV on Ni and 2.3 eV on Co)", "starting_structure": "a calculated one from the Alexandria database"}, "ground_state": {"method": "r²SCAN+U", "program": "dft", "energy_above_hull_meV_per_atom": 40, "magnetic_order": "ferrimagnetic"}, "run_times": {"this_property": ["HSE06 single point (18 atoms, 18 k-points, spin-polarised): 46 s on 16 vCPUs (AMD EPYC).", "HSE06 DFPT permittivity and Born charges with their ground state (18 atoms, 18 k-points, further k-points of its own for the field's response, spin-polarised): 2.8 min on 16 vCPUs (AMD EPYC).", "Together these used 57 vCPU-minutes."]}}